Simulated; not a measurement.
{"formula": "Sc2In4O9", "space_group": "P-3c1", "property": "point defect", "of": {"defect": "Cl on O's site", "site": ["O", "12g", 0.0359, 0.3604, 0.9161]}, "method": {"name": "HSE06 supercell at one k-point, with the atoms held where r²SCAN left them after a search in PBEsol, and corrected for its size", "program": "VASP 6.6.1, with our DFT code for the band gap and the permittivities, and pydefect 0.10.1 for the correction", "known_error": "Twenty donors' levels were 0.13 eV from measured ones on average, but the eight deeper than 0.1 eV were 0.3 off and the worst 1.2."}, "notes": ["Charges from +1 to −1 were calculated, in a supercell of 120 atoms whose images lie 10.9 Å apart. There, at one mean-value k-point, away from Γ, VASP relaxed eleven defect structures with PBEsol, and then, with r²SCAN, the best at each charge that the defect held. A relaxation stops, often at its first step in the second functional, once it is predicted to gain under 4 meV more in the first or 8 meV in the second, and that gain is counted. One that runs out of steps may have up to 50 meV left. The size correction (after Kumagai and Oba) uses a static permittivity of 13.3 to 15.8 by axis. Of two sites it is on the one that is lowest at a charge of +1, by 0.12 eV in PBEsol. Its other charges were started only there, and on another site its levels may differ.", "Only the nearest neighbours are listed, so longer bonds may be left out.", "The remaining notes are on the crystal's structure and ground state.", "The gap in r²SCAN is typically 20 to 30% too narrow, by our tests."], "caution": "Some of these results are doubtful; see the notes after them.", "values": {"host_band_gap_eV": 4.01, "stable_charges": [1, 0], "transition_levels": [{"charges": "+1/0", "above_valence_band_eV": 3.99, "below_conduction_band_eV": 0.02, "kind": "shallow donor"}]}, "structure": {"cell": {"a": 5.441, "c": 14.524}, "sites": [["Sc", "4c", 0, 0, 0.1448], ["In", "4d", "1/3", "2/3", 0.0233], ["In", "4d", "1/3", "2/3", 0.3096], ["O", "6f", 0.2903, 0, 0.25], ["O", "12g", 0.0359, 0.3604, 0.9161]], "relaxed_in": "r²SCAN", "starting_structure": "a calculated one from the Alexandria database"}, "ground_state": {"method": "r²SCAN", "program": "our DFT code", "energy_above_hull_meV_per_atom": 41, "magnetic_order": "none"}, "notes_on_the_results": {"notes": ["VASP then ran HSE06 on two of the defect's structures and on the perfect cell, with the atoms held. Those are the states that were stable in r²SCAN or might become so, and the hybrid hasn't tested any other charge. The valence-band top is the perfect cell's highest level, moved by r²SCAN's step from its k-point to the true top, and the gap of 4.0 eV is HSE06's by our DFT code.", "As the Fermi level rises through the gap, the defect's charge goes from +1 to 0. (+1/0) is shallow: no deeper state of its electron was found, and a hydrogen-like model with a calculated band mass of 0.32 free-electron masses binds it by roughly 0.022 eV. No negative state was found to be stable in the gap.", "Counting from the valence-band top, the study from r²SCAN's energies, in the same gap, has (+1/0) shallow, about 0.022 eV from the conduction-band bottom by a hydrogen-like model.", "At a charge of +1, it has 1 Sc at 2.40 Å and 3 In at 2.41 to 2.58 Å, where O had 1 Sc at 2.07 Å and 3 In at 2.13 to 2.26 Å.", "In HSE06 some of the charge is in a band at a charge of 0, so that state is left out.", "At a charge of −1 the extra electrons spread widely from each of the search's usual starting structures that settled in PBEsol, whose conduction band lies too low. So four distorted starting structures were relaxed again at a k-point where that band lies 0.85 eV higher. None gave a settled structure with those electrons localised in the gap. A DX centre isn't ruled out.", "These further numbers aren't settled. A state at a charge of 0 isn't counted, since some of the charge is in a band. If it is counted, then by HSE06's own states, at +1 and 0, (+1/0) lies 0.39 eV inside the conduction band. The energy of so spread an electron depends on the cell. At its one k-point, the perfect crystal's lowest empty level lies 0.58 eV above the conduction-band bottom, and the electron gains up to 0.09 eV by exchange with itself.", "A shallow level's depth isn't the hybrid's own, since the model takes its mass and permittivity from the study in r²SCAN. HSE06 often makes so wide a gap too narrow, by a few tenths of an eV or, in the widest, by over 2 eV, so levels may lie further from one edge or both than is given, and one just inside the true gap may be missed."]}, "run_times": {"this_property": ["Our DFT code, r²SCAN single point (30 atoms, 36 k-points): 14 s on 4 vCPUs (Intel Xeon).", "Our DFT code, HSE06 single point with band energies (30 atoms, 36 k-points, bands at 2 k-points): 3.5 min on 16 vCPUs (Intel Xeon).", "Our DFT code, r²SCAN single point with band energies (30 atoms, 54 k-points, bands at 4 k-points): 11 s on 4 vCPUs (Intel Xeon 6975P-C).", "Our DFT code, r²SCAN DFPT Γ-point phonons, permittivity and Born charges with their ground state (30 atoms, 36 k-points, further k-points of its own for the field's response): 2.0 min on 16 vCPUs (Intel Xeon).", "pydefect, finite-size charge corrections, 15 runs: 2 to 4 s each on 4 vCPUs (AMD EPYC), summing to 37 s.", "Its runs, timed or not, include those on the perfect crystal, and the semilocal search for the defect's structures."]}}